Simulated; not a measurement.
{"formula": "SrYCu10", "space_group": "Pmmm", "property": "electric field gradients and quadrupole couplings", "method": {"name": "r²SCAN", "program": "dft", "known_error": "In our tests on 74 crystals, 83 quadrupole couplings of various elements lay typically 10% from the measured ones, and within 25% four times in five, though small ones can be far off."}, "notes": ["The gradients are for atoms at rest. Vzz is the tensor's principal value of largest size. A coupling is the size of eQVzz/h, for the isotope's tabulated quadrupole moment Q (Stone, IAEA, INDC(NDS)-0833, 2021). A site's number counts its element's sites in the structure's order."], "caution": "Some of these results are doubtful; see the notes after them.", "structure": {"cell": {"a": 4.002, "b": 5.115, "c": 8.846}, "sites": [["Sr", "1a", 0, 0, 0], ["Y", "1g", 0, 0.5, 0.5], ["Cu", "1d", 0.5, 0, 0.5], ["Cu", "1f", 0.5, 0.5, 0], ["Cu", "2q", 0, 0, 0.3394], ["Cu", "2r", 0, 0.5, 0.1745], ["Cu", "4v", 0.5, 0.2564, 0.2597]], "relaxed_in": "r²SCAN", "starting_structure": "a calculated one from the Alexandria database"}, "values": {"sites": {"Sr": {"Vzz_1e21_V_per_m2": 6.96, "asymmetry": 0.11, "isotope": "87Sr", "quadrupole_coupling_size_MHz": 51.3, "highest_NQR_line_MHz": 8.54}, "Y": {"Vzz_1e21_V_per_m2": 6.78, "asymmetry": 0.24}, "Cu1": {"Vzz_1e21_V_per_m2": 4.1, "asymmetry": 0.65, "Vzz_axis": "along b", "isotope": "63Cu", "quadrupole_coupling_size_MHz": 21.8, "highest_NQR_line_MHz": 11.7}, "Cu2": {"Vzz_1e21_V_per_m2": 5.5, "asymmetry": 0.61, "Vzz_axis": "along b", "isotope": "63Cu", "quadrupole_coupling_size_MHz": 29.3, "highest_NQR_line_MHz": 15.5}, "Cu3": {"Vzz_1e21_V_per_m2": -3.01, "asymmetry": 0.18, "Vzz_axis": "along a", "isotope": "63Cu", "quadrupole_coupling_size_MHz": 16.0, "highest_NQR_line_MHz": 8.06}, "Cu4": {"Vzz_1e21_V_per_m2": -3.23, "asymmetry": 0.2, "Vzz_axis": "along a", "isotope": "63Cu", "quadrupole_coupling_size_MHz": 17.2, "highest_NQR_line_MHz": 8.66}, "Cu5": {"Vzz_1e21_V_per_m2": 5.05, "asymmetry": 0.54, "Vzz_axis": "at 89° to its shortest bond (to Cu)", "isotope": "63Cu", "quadrupole_coupling_size_MHz": 26.8, "highest_NQR_line_MHz": 14.0}}}, "ground_state": {"method": "r²SCAN", "program": "dft", "energy_above_hull_meV_per_atom": 2, "magnetic_order": "none"}, "notes_on_the_results": {"notes": ["By Löwdin's projections, Cu1's d orbitals hold 9.77 electrons, and dxy + dx²−y² − (dxz + dyz)/2 − dz² is −0.01, with z along the axis of Vzz; Cu2's d orbitals hold 9.78 electrons, and dxy + dx²−y² − (dxz + dyz)/2 − dz² is −0.02, with z along the axis of Vzz; Cu5's d orbitals hold 9.77 electrons, and dxy + dx²−y² − (dxz + dyz)/2 − dz² is −0.01, with z along the axis of Vzz. These counts move charge from anions to cations, so they compare only between sites with like neighbours, and to about 0.03 electron. A positive imbalance makes Vzz more positive, but uneven p orbitals, which aren't counted, often outweigh it.", "At Sr and Y, a coarser mesh of k-points may change the gradient by up to a quarter, or by 0.04 × 10²¹ V/m² where it is small."]}, "run_times": {"this_property": ["r²SCAN single point with electric field gradients (12 atoms, 990 k-points): 27 s on 16 vCPUs (AMD EPYC).", "r²SCAN single point with electric field gradients (12 atoms, 480 k-points): 60 s on 4 vCPUs (AMD EPYC).", "r²SCAN single point (12 atoms, 480 k-points): 84 s on 4 vCPUs (AMD EPYC).", "Together these used 17 vCPU-minutes."]}}